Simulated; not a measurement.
{"formula": "YTaO4", "space_group": "P2/c", "property": "barrier to an ion's migration", "of": {"ion": "Y", "charge": 3, "mechanism": "vacancy", "path": "the easiest"}, "method": {"name": "HSE06 in a supercell, on paths from nudged elastic bands in the learned potential PET-MAD", "program": "The DFT code, with UPET 0.3.1 and ASE 3.30 for the paths", "known_error": "In our tests on 21 barriers of charged defects in insulators, nearly all of them vacancies, HSE06 missed the measured one by 0.16 eV on average and was too low in 17, where r²SCAN missed by 0.13 eV; none of those had a charge of over 2, for which supercells err more."}, "notes": ["The barrier is the least energy, above the lowest form of one isolated vacancy, at which the hops that were found join into an endless path. The energy to make the vacancy, its binding to other defects, and zero-point motion are left out.", "The supercell has 48 atoms and repeats every 8.8 Å, with the crystal's lattice held. The vacancy is made by removing Y³⁺, against a uniform background charge, so no polaron goes with it. A real vacancy may take a lower charge than that. The lattice is r²SCAN's, and HSE06's own could give another barrier. The potential has no notion of charge, so its own energies may be those of another charge.", "The potential's own values come from structures that the learned potential PET-MAD relaxed and DFT didn't. The potential was trained on r²SCAN, and has no notion of charge.", "HSE06 samples the supercell's whole zone with one special k-point.", "Within one search, any second potential only recalculates the energies, with no atom moved, and its figures aren't given here.", "Fixed settings of the search for hops, unless a run says otherwise: BFGS relaxes the defect's forms to 0.015 eV/Å or for 150 steps, whichever comes first. A band starts with 5 to 9 images between its ends, and has springs of 1 eV/Å² and the improved tangent. FIRE moves it to 0.3 eV/Å or for 25 steps, and then, with its top image climbing and looser limits for the others, to 0.04 eV/Å or for 80 steps. A band that passes a resting place is split there. A top image that hasn't settled is then moved on its own, by BFGS. A hop is given up if its ends relax to other places, if over 0.12 eV/Å is left on its top image, or if an atom jumps over 2.2 Å between images. In a larger cell BFGS relaxes each form and saddle to 0.01 eV/Å or for 110 steps, with a saddle kept from moving along its band. Any band still running 120 minutes into the search is stopped, and so is any relaxation at 180 minutes.", "Fixed settings of DFT's correction of a hop: it takes up to 10 quasi-Newton steps, which start from the potential's force constants and move no atom over 0.2 Å. They end once the next is predicted to change the energy by under 0.02 eV, or 0.06 after the last that is allowed, and that change is added. A saddle whose first forces reach 0.15 eV/Å (rms) is also tested by a step off it, if any step is left. HSE06 takes its own such steps after the semilocal functional's, from that one's geometry and force constants wherever it has settled the cell.", "The values leave out spin–orbit coupling.", "The remaining notes are on the crystal's structure and ground state.", "In a wide-gap oxide of Ti, V, Nb, Ta, Mo or W, the gap in r²SCAN is typically 0 to 15% below the measured edge of absorption, by our tests."], "caution": "Some of these results are doubtful; see the notes after them.", "structure": {"cell": {"a": 5.115, "b": 5.459, "c": 5.305, "beta": 96.47}, "sites": [["Y", "2e", 0, 0.2339, 0.25], ["Ta", "2f", 0.5, 0.6947, 0.25], ["O", "4g", 0.2513, 0.0841, 0.5994], ["O", "4g", 0.2683, 0.4367, 0.9925]], "relaxed_in": "r²SCAN", "starting_structure": "a measured one from the Crystallography Open Database"}, "values": {"barrier_eV": 2.34, "path_crosses_the_crystal": "along c", "hops_calculated_in_DFT": [{"between": "two Y sites", "length_Å": 3.68, "direction": "along ⟨011⟩", "saddle_above_the_lowest_form_eV": 2.34}, {"between": "two Y sites", "length_Å": 3.93, "direction": "along ⟨011⟩", "saddle_above_the_lowest_form_eV": 4.7}], "energy_above_the_lowest_form_eV": {"the plain vacancy": 0.0, "the form that turned up along a path": 0.01}, "neighbours_of_the_moving_ion": {"at_the_limiting_saddle": "4 O at 2.03 to 2.18 Å", "nearest_other_atom_there": "O at 2.89 Å", "nearest_O_there_had_they_not_moved": "1.39 to 2.26 Å", "nearest_O_when_it_is_on_its_lattice_site": "8 at 2.28 to 2.53 Å"}, "by_the_learned_potential_alone": {"barrier_without_size_correction_eV": null, "energies_along_the_limiting_hop_without_size_correction_eV": [1.22, 1.3, 0.57, 0.06, 0.0, 0.16, 0.6, 1.6, 2.02, 0.93, 0.0, 0.04, 0.51, 1.3, 1.23], "limiting_hop_bows_by_Å": 0.8}}, "ground_state": {"method": "r²SCAN", "program": "dft", "energy_above_hull_meV_per_atom": 0, "magnetic_order": "none"}, "notes_on_the_results": {"notes": ["As the potential relaxes it in this supercell, without DFT, the vacancy can rest in several forms. The lowest turned up only along one of the paths, and is on a single site. Another, which is 0.12 eV higher, is on a single site too, with the atoms round it relaxed differently. As DFT relaxed the form that turned up along a path, an atom moved 0.9 Å, so its energy may be another form's.", "The barrier isn't corrected for the strain between the defect and its periodic copies, which is often worth 0.1 eV. The potential's correction, from a cell of 288 atoms (15.6 Å), wasn't applied, since the potential is too far from HSE06 here. By a sum over point charges, the charge's interaction with its copies makes the barrier too high by about 2.7 eV divided by the static permittivity, which wasn't calculated.", "In the potential, and before any correction for the cell's size, the limiting hop has a resting place on the way, 2.02 eV below the saddle.", "For comparison, r²SCAN by the DFT code puts the limiting saddle 2.51 eV above the same form of the vacancy, in the same supercell, where HSE06 has 2.34.", "On the vacancy as r²SCAN had relaxed it, HSE06 found forces of 0.22 eV/Å (rms), and took 2 steps, which moved atoms by up to 0.08 Å. On the saddle as r²SCAN had relaxed it, HSE06 found forces of 0.18 eV/Å (rms), and took 2 steps, which moved atoms by up to 0.05 Å.", "The potential's own barrier has no value, since the top of a hop that may decide the barrier changes from 2.02 to 0.01 eV between supercells of 48 and 288 atoms. Taken as they stand, its energies give 2.02 eV in this supercell.", "The search follows a limited number of forms and hops, and can miss a lower path. Of 7 candidate hops, 3 were followed to a saddle."]}, "run_times": {"this_property": ["HSE06 single point, 13 runs: from 15 s (12 atoms, 3×3×3 k-mesh) to 1.8 min (47 atoms, 1 k-point, charged cell) on 16 vCPUs, summing to 10 min.", "r²SCAN single point, 44 runs: from 3 s (12 atoms, 3×3×3 k-mesh) to 31 s (47 atoms, 1 k-point, charged cell) on 4 vCPUs (AMD EPYC), summing to 13 min.", "The learned potential PET-MAD, relaxations and nudged elastic bands for a vacancy's hops (47 atoms, at least 3 paths, minima and saddles relaxed again with 287 atoms): 7.0 min on 16 vCPUs (Intel Xeon).", "The learned potential PET-MAD, finite-difference Hessian to precondition DFT's steps, 4 runs (47 atoms): 28 to 35 s each on 4 vCPUs, summing to 2.1 min.", "Together these used 5.6 vCPU-hours."]}}